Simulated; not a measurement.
{"formula": "Ca3Ni2Zn4", "space_group": "C2/m", "property": "plasma frequency and Fermi velocity", "method": {"name": "r²SCAN", "program": "The DFT code and BoltzTraP2 26.3.1", "known_error": "In our tests on 28 metals, its plasma frequencies missed the measured ones by 13% in the median and were mostly too high, most of all in the magnets Fe and FeSn, at 1.7 and 2.6 times the measured."}, "notes": ["BoltzTraP2 interpolated the bands from 7281 irreducible k-points. The sums over the Fermi surface are at 300 K, without spin–orbit coupling. The plasma frequency is Drude's, unscreened. All electrons are taken to have one mean free path λ, which isn't calculated. Correlations that make electrons heavier are left out."], "values": {"plasma_frequency_eV": 4.11, "rms_fermi_velocity_1e5_m_per_s": 4.71, "resistivity_times_mean_free_path_1e-16_ohm_m2": 14.7, "lowest_plasma_frequency_eV": 3.77, "highest_plasma_frequency_eV": 4.4, "resistivity_times_mean_free_path_along_best_axis_1e-16_ohm_m2": 13.0, "resistivity_times_mean_free_path_along_worst_axis_1e-16_ohm_m2": 16.7}, "structure": {"cell": {"a": 10.085, "b": 4.433, "c": 8.183, "beta": 103.35}, "sites": [["Ca", "2a", 0, 0, 0], ["Ca", "4i", 0.3771, 0, 0.307], ["Ni", "4i", 0.3103, 0, 0.6345], ["Zn", "4i", 0.1037, 0, 0.4132], ["Zn", "4i", 0.2824, 0, 0.9159]], "relaxed_in": "r²SCAN", "starting_structure": "a calculated one from the Alexandria database"}, "ground_state": {"method": "r²SCAN", "program": "dft", "energy_above_hull_meV_per_atom": 63, "magnetic_order": "none"}, "notes_on_the_results": {"notes": ["The plasma frequency is 4.40 eV along b, 4.15 at 2° from the normal to the ab plane and 3.77 at 2° from a, with a root mean square of 4.11. On their own k-mesh, these sums have 0.58 states per eV and atom at the Fermi level.", "The resistivity times λ is 13.0 × 10⁻¹⁶ Ω m² along b, 14.9 at 2° from the normal to the ab plane and 16.7 at 2° from a, with a harmonic mean of 14.7."]}, "run_times": {"this_property": ["r²SCAN single point with band energies, 13 runs (9 atoms, 240 k-points): from 11 s (bands at 128 k-points) to 40 s (bands at 1,820 k-points) on 16 vCPUs (AMD EPYC), summing to 5.4 min.", "BoltzTraP2, band interpolation and Boltzmann transport, 4 runs (9 atoms): from 3 s (5 bands, 128 irreducible k-points) to 43 s (6 bands, 2,664 irreducible k-points) on 4 vCPUs (AMD EPYC), summing to 55 s.", "BoltzTraP2, band interpolation and Boltzmann transport (9 atoms, 6 bands, 7,281 irreducible k-points): 2.5 min on 32 vCPUs (Intel Xeon).", "Together these used 2.9 vCPU-hours."]}}